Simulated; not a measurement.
{"series": "NiN*, on the clean faces of conductors", "what_changes": "the face", "about": "These values are gathered from the members' own records, and the series may have further members that aren't given here. A pair of members is compared in the methods that have both. The methods disagree on it if two put it in opposite orders, each by more than any stated margin, and it's otherwise too close to tell if one is within that margin. Signs are counted likewise. A percentage is null where the mean size is within the margin. Agreement between methods doesn't show that they're right.", "quantities": [{"quantity": "the energy of Ni(solid) + NH3(g) → NiN* + 1.5 H2(g), in eV", "methods_and_checks": ["Plane-wave PAW DFT. rev-vdW-DF2 made the structures and vibrations, from starts that learned potentials proposed, and r²SCAN+rVV10, optB88-vdW and RPBE are single points on those structures. optB88-vdW is close kin to rev-vdW-DF2, so their agreement shows little, and RPBE has no dispersion, so it binds large fragments too weakly. A star marks what is adsorbed. Each fragment is alone in its cell on a clean face, where a film that grows is crowded and rough. Energies are electronic, with no zero-point energy unless they say so. Against 9 binding energies of H, O and small molecules on Ru, Rh and Ir, derived from measurements, the mean absolute error was 0.33 eV (29% of the mean size) in rev-vdW-DF2, 0.49 (43%) in r²SCAN+rVV10, 0.33 (29%) in optB88-vdW and 0.29 (25%) in RPBE. In rev-vdW-DF2, all of them were too strong. RPBE's error is mostly that of NH₃ and two alkanes, which it binds too weakly or not at all. In rev-vdW-DF2, 7 differences between them of over 0.2 eV (0.61 on average) were 25% off, and 100% had the right sign. So rev-vdW-DF2 missed our pass mark (0.2 eV and 25%, with differences under 50% off and 85% right in sign). Trends between faces are barely tested. No measured case had a halogen, a precursor or a large ligand, or was on Mo or a compound. In all 26 whole reactions that were checked against tabulated enthalpies (of metal halides, carbonyls and RuO₄), all four methods put the way from the gaseous precursor to the film too far uphill, by a mean 1.6 to 1.9 eV a molecule (47% to 57% of the mean size). Their spread doesn't show this error, and how it's shared among the steps is unknown."], "members": [{"member": "NiAl(100)", "rev-vdW-DF2": 0.12, "r²SCAN+rVV10": 0.37, "optB88-vdW": -0.1, "RPBE": 0.3}, {"member": "Ni₂Al₃(10-11)", "rev-vdW-DF2": 0.38, "r²SCAN+rVV10": 0.63, "optB88-vdW": 0.17, "RPBE": 0.61}], "agreement": {"margin": 0.05, "all methods but RPBE": {"on_each_member's_sign": {"agree": 1, "disagree": 1}, "on_each_pair's_order": {"agree": 1, "disagree": 0}}, "all methods": {"on_each_member's_sign": {"agree": 1, "disagree": 1}, "on_each_pair's_order": {"agree": 1, "disagree": 0}}, "r²SCAN+rVV10 against rev-vdW-DF2": {"on_each_member's_sign": {"agree": 2, "disagree": 0}, "on_each_pair's_order": {"agree": 1, "disagree": 0}, "mean_difference": 0.25, "mean_absolute_difference_as_percent_of_the_mean_size": 100.0, "mean_absolute_difference_in_changes_between_members_as_percent_of_their_mean_size": 0.0}, "optB88-vdW against rev-vdW-DF2": {"on_each_member's_sign": {"agree": 1, "disagree": 1}, "on_each_pair's_order": {"agree": 1, "disagree": 0}, "mean_difference": -0.215, "mean_absolute_difference_as_percent_of_the_mean_size": 86.0, "mean_absolute_difference_in_changes_between_members_as_percent_of_their_mean_size": 3.8}, "RPBE against rev-vdW-DF2": {"on_each_member's_sign": {"agree": 2, "disagree": 0}, "on_each_pair's_order": {"agree": 1, "disagree": 0}, "mean_difference": 0.205, "mean_absolute_difference_as_percent_of_the_mean_size": 82.0, "mean_absolute_difference_in_changes_between_members_as_percent_of_their_mean_size": 19.2}}}]}